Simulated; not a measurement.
{"formula": "K2Po(OH)6", "space_group": "R-3", "property": "Bader charges", "method": {"name": "r²SCAN, with Bader's analysis of the density", "program": "our DFT code", "known_error": "In our tests on over 100 crystals, our DFT code's and VASP's mean charges of an element differed by 0.01 e in the median, and by about 0.3 e at most, in perchlorates, where our DFT code's match a calculation with all the electrons."}, "notes": ["A Bader charge is not an oxidation state: in a salt it's usually smaller, and in an alloy it also counts how the atoms share the space.", "Our own script averages the atoms' charges, and gives any maximum of the density on a bond between two like atoms of a non-metal or metalloid to those atoms.", "The values leave out spin–orbit coupling.", "The remaining notes are on the crystal's structure and ground state.", "Nearly all the compounds of Po from which the hull is built are copies of like elements' compounds, so a missing competing phase is likelier than usual.", "Without spin–orbit coupling, the gap in r²SCAN of a compound of Pb, Bi or Po can be far wider than the real one, as it is in PbTe and Bi₂Te₃.", "With spin–orbit coupling a gap in r²SCAN is usually too narrow, so it needn't be nearer the real one than the gap without."], "structure": {"cell": {"a": 6.764, "c": 12.911}, "sites": [["K", "6c", 0, 0, 0.2892], ["Po", "3a", 0, 0, 0], ["O", "18f", 0.0232, 0.4398, 0.7635], ["H", "18f", 0.0095, 0.4616, 0.1925]], "relaxed_in": "r²SCAN", "starting_structure": "a guess, made by putting other elements into another crystal's structure, with its cell estimated from like compounds, by learned potentials and a fit to DFT's volumes"}, "values": {"mean_charges_e": {"K": 0.87, "Po": 2.43, "O": -1.29, "H": 0.59}, "mean_basin_volumes_Å3": {"K": 19.5, "Po": 16.0, "O": 17.4, "H": 1.9}}, "ground_state": {"method": "r²SCAN", "program": "our DFT code", "energy_above_hull_meV_per_atom": 5, "magnetic_order": "none"}, "run_times": {"this_property": ["Our DFT code, r²SCAN single point with Bader charges (15 atoms, 7×7×7 k-mesh): 8 s on 16 vCPUs (Intel Xeon)."]}}